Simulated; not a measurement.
{"formula": "BaMnO2Cl", "space_group": "Cmcm", "property": "band gap", "method": {"name": "HSE06, without phonons or spin–orbit coupling", "program": "dft", "known_error": "In our tests on 44 magnetic insulators of 3d metals, HSE06 missed the measured gap, mostly an edge of absorption, by 0.7 eV on average, and was usually too wide."}, "notes": ["HSE06's band edges were sought on its k-mesh, at points where the ground state's bands lie at or near their edges, and where its own levels pointed to a narrower gap. So a place that symmetry doesn't fix is usually taken from those bands, and is only rough.", "Excitations within a partly filled d shell can absorb light far below this gap.", "Coordinates of k are in the reciprocal axes of the conventional cell.", "The remaining notes are on the crystal's structure and ground state.", "r²SCAN+U can choose the wrong magnetic order, or give one to a crystal that really has none."], "values": {"band_gap_eV": 4.77, "gap_type": "indirect", "valence_top_at": "near k = (0.42, 0, 0.5)", "conduction_bottom_at": "Γ", "least_direct_gap_eV": 4.82, "least_direct_gap_at": "near k = (0.44, 0, 0.5)", "sizes_of_the_largest_moments_within_atomic_spheres_μB": {"Mn": 3.22}}, "structure": {"cell": {"a": 5.96, "b": 12.606, "c": 5.507}, "sites": [["Ba", "4c", 0, 0.1261, 0.25], ["Mn", "4c", 0, 0.4963, 0.25], ["O", "8e", 0.2836, 0, 0], ["Cl", "4c", 0, 0.735, 0.25]], "relaxed_in": "r²SCAN+U (U = 1.7 eV on Mn)", "starting_structure": "a calculated one from the Alexandria database"}, "ground_state": {"method": "r²SCAN+U", "program": "dft", "energy_above_hull_meV_per_atom": 0, "band_gap_eV": 3.4, "magnetic_order": "antiferromagnetic"}, "run_times": {"this_property": ["HSE06 single point with band energies (10 atoms, 36 k-points, bands at 6 k-points, spin-polarised): 24 s on 16 vCPUs (AMD EPYC)."]}}